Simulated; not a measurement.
{"formula": "RbCaBr3", "space_group": "Pnma", "property": "infrared spectrum", "method": {"name": "r²SCAN+rVV10, from the harmonic vibrations at Γ and the Born charges, with the response to a field in r²SCAN", "program": "dft", "known_error": "In our tests of r²SCAN on 200 measured infrared and Raman lines of 41 crystals, half of the frequencies were within 1.6% and nine in ten within 7%, soft ones worst, but no intensity was compared with a measurement."}, "notes": ["By symmetry, the optical modes are 7Ag + 5B1g + 7B2g + 5B3g, seen in Raman spectra alone; 9B1u + 7B2u + 9B3u, seen in infrared spectra alone; and 8Au, seen in neither.", "Only a few kinds of bond are examined in naming a mode's motion, so it may also stretch others.", "The lines are at their harmonic, transverse frequencies. Stability away from Γ wasn't calculated. Intensities are areas, averaged over directions and for a mole of the formula as it's written. A relative one has the largest as 100, and is null where symmetry forbids the line. Brackets give the direction of the field that is absorbed. Only the main shares of the kinetic energy are given.", "The remaining notes are on the crystal's structure and ground state.", "The gap of a halide in r²SCAN+rVV10 is typically 25 to 35% too narrow, by our tests."], "caution": "Some of these results are doubtful; see the notes after them.", "structure": {"cell": {"a": 8.028, "b": 11.119, "c": 7.648}, "sites": [["Rb", "4c", 0.0708, 0.25, 0.477], ["Ca", "4a", 0, 0, 0], ["Br", "4c", 0.4865, 0.25, 0.5843], ["Br", "8d", 0.1984, 0.5424, 0.6938]], "relaxed_in": "r²SCAN+rVV10", "starting_structure": "a calculated one from the Materials Cloud three-dimensional crystals database, as copied in the data set Massive Atomic Diversity"}, "values": {"infrared_active_lines": 25, "strongest_line_cm-1": 196, "its_intensity_km_per_mol": 176, "total_intensity_km_per_mol": 648, "highest_polar_longitudinal_frequency_cm-1": 249, "lines": [{"frequency_cm-1": 32, "symmetry": "Au", "relative_intensity": null, "raman_active": false, "kinetic_energy": "Br 70%, Rb 22%"}, {"frequency_cm-1": 38, "symmetry": "Ag", "relative_intensity": null, "raman_active": true, "kinetic_energy": "Br 94%"}, {"frequency_cm-1": 39, "symmetry": "B1u (∥ c)", "relative_intensity": 0, "raman_active": false, "kinetic_energy": "Br 66%, Rb 32%"}, {"frequency_cm-1": 42, "symmetry": "Ag", "relative_intensity": null, "raman_active": true, "kinetic_energy": "Rb 54%, Br 46%"}, {"frequency_cm-1": 43, "symmetry": "B2g", "relative_intensity": null, "raman_active": true, "kinetic_energy": "Br 84%, Rb 16%"}, {"frequency_cm-1": 44, "symmetry": "B2u (∥ b)", "relative_intensity": 3, "raman_active": false, "kinetic_energy": "Br 81%"}, {"frequency_cm-1": 46, "symmetry": "B1g", "relative_intensity": null, "raman_active": true, "kinetic_energy": "Br 100%"}, {"frequency_cm-1": 46, "symmetry": "B3u (∥ a)", "relative_intensity": 1, "raman_active": false, "kinetic_energy": "Rb 53%, Br 44%"}, {"frequency_cm-1": 48, "symmetry": "B2g", "relative_intensity": null, "raman_active": true, "kinetic_energy": "Rb 50%, Br 50%"}, {"frequency_cm-1": 50, "symmetry": "Au", "relative_intensity": null, "raman_active": false, "kinetic_energy": "Br 72%, Rb 28%"}, {"frequency_cm-1": 53, "symmetry": "B1u (∥ c)", "relative_intensity": 2, "raman_active": false, "kinetic_energy": "Br 95%"}, {"frequency_cm-1": 55, "symmetry": "B1g", "relative_intensity": null, "raman_active": true, "kinetic_energy": "Br 54%, Rb 46%"}, {"frequency_cm-1": 56, "symmetry": "B3g", "relative_intensity": null, "raman_active": true, "kinetic_energy": "Rb 74%, Br 26%"}, {"frequency_cm-1": 56, "symmetry": "Ag", "relative_intensity": null, "raman_active": true, "kinetic_energy": "Br 84%, Rb 16%"}, {"frequency_cm-1": 59, "symmetry": "B3u (∥ a)", "relative_intensity": 1, "raman_active": false, "kinetic_energy": "Br 84%"}, {"frequency_cm-1": 61, "symmetry": "B3u (∥ a)", "relative_intensity": 0, "raman_active": false, "kinetic_energy": "Br 93%"}, {"frequency_cm-1": 61, "symmetry": "B3g", "relative_intensity": null, "raman_active": true, "kinetic_energy": "Br 90%"}, {"frequency_cm-1": 62, "symmetry": "B2g", "relative_intensity": null, "raman_active": true, "kinetic_energy": "Rb 50%, Br 50%"}, {"frequency_cm-1": 62, "symmetry": "B1u (∥ c)", "relative_intensity": 4, "raman_active": false, "kinetic_energy": "Rb 53%, Br 41%"}, {"frequency_cm-1": 62, "symmetry": "Ag", "relative_intensity": null, "raman_active": true, "kinetic_energy": "Rb 55%, Br 45%"}, {"frequency_cm-1": 64, "symmetry": "B2u (∥ b)", "relative_intensity": 4, "raman_active": false, "kinetic_energy": "Rb 44%, Br 36%, Ca 19%"}, {"frequency_cm-1": 65, "symmetry": "Au", "relative_intensity": null, "raman_active": false, "kinetic_energy": "Br 53%, Rb 28%, Ca 19%"}, {"frequency_cm-1": 67, "symmetry": "Au", "relative_intensity": null, "raman_active": false, "kinetic_energy": "Br 65%, Ca 33%"}, {"frequency_cm-1": 72, "symmetry": "B3u (∥ a)", "relative_intensity": 0, "raman_active": false, "kinetic_energy": "Br 51%, Rb 29%, Ca 19%"}, {"frequency_cm-1": 76, "symmetry": "B2g", "relative_intensity": null, "raman_active": true, "kinetic_energy": "Br 54%, Rb 46%"}, {"frequency_cm-1": 78, "symmetry": "B2u (∥ b)", "relative_intensity": 2, "raman_active": false, "kinetic_energy": "Br 74%, Ca 23%"}, {"frequency_cm-1": 79, "symmetry": "B1u (∥ c)", "relative_intensity": 4, "raman_active": false, "kinetic_energy": "Br 66%, Rb 17%, Ca 17%"}, {"frequency_cm-1": 82, "symmetry": "B1u (∥ c)", "relative_intensity": 4, "raman_active": false, "kinetic_energy": "Br 81%, Rb 19%"}, {"frequency_cm-1": 85, "symmetry": "Au", "relative_intensity": null, "raman_active": false, "kinetic_energy": "Br 68%, Rb 21%"}, {"frequency_cm-1": 86, "symmetry": "B2u (∥ b)", "relative_intensity": 17, "raman_active": false, "kinetic_energy": "Br 70%, Rb 22%"}, {"frequency_cm-1": 86, "symmetry": "B3u (∥ a)", "relative_intensity": 4, "raman_active": false, "kinetic_energy": "Br 72%, Rb 23%"}, {"frequency_cm-1": 86, "symmetry": "B2g", "relative_intensity": null, "raman_active": true, "kinetic_energy": "Br 97%"}, {"frequency_cm-1": 87, "symmetry": "B1g", "relative_intensity": null, "raman_active": true, "kinetic_energy": "Rb 52%, Br 48%"}, {"frequency_cm-1": 89, "symmetry": "Ag", "relative_intensity": null, "raman_active": true, "kinetic_energy": "Br 76%, Rb 24%"}, {"frequency_cm-1": 92, "symmetry": "B3g", "relative_intensity": null, "raman_active": true, "kinetic_energy": "Br 84%, Rb 16%"}, {"frequency_cm-1": 93, "symmetry": "Ag", "relative_intensity": null, "raman_active": true, "kinetic_energy": "Br 55%, Rb 45%"}, {"frequency_cm-1": 94, "symmetry": "B3u (∥ a)", "relative_intensity": 18, "raman_active": false, "kinetic_energy": "Rb 50%, Br 48%"}, {"frequency_cm-1": 96, "symmetry": "B1u (∥ c)", "relative_intensity": 11, "raman_active": false, "kinetic_energy": "Rb 49%, Br 46%"}, {"frequency_cm-1": 100, "symmetry": "B2g", "relative_intensity": null, "raman_active": true, "kinetic_energy": "Br 65%, Rb 35%"}, {"frequency_cm-1": 125, "symmetry": "B1g", "relative_intensity": null, "raman_active": true, "kinetic_energy": "Br 100%", "motion": "stretches Ca–Br"}, {"frequency_cm-1": 125, "symmetry": "Ag", "relative_intensity": null, "raman_active": true, "kinetic_energy": "Br 100%", "motion": "stretches Ca–Br"}, {"frequency_cm-1": 127, "symmetry": "B3g", "relative_intensity": null, "raman_active": true, "kinetic_energy": "Br 100%", "motion": "stretches Ca–Br"}, {"frequency_cm-1": 153, "symmetry": "B1g", "relative_intensity": null, "raman_active": true, "kinetic_energy": "Br 97%", "motion": "stretches Ca–Br"}, {"frequency_cm-1": 154, "symmetry": "B2g", "relative_intensity": null, "raman_active": true, "kinetic_energy": "Br 100%", "motion": "stretches Ca–Br"}, {"frequency_cm-1": 161, "symmetry": "B3g", "relative_intensity": null, "raman_active": true, "kinetic_energy": "Br 100%", "motion": "stretches Ca–Br"}, {"frequency_cm-1": 193, "symmetry": "B1u (∥ c)", "relative_intensity": 77, "raman_active": false, "kinetic_energy": "Ca 65%, Br 35%", "motion": "stretches Ca–Br"}, {"frequency_cm-1": 194, "symmetry": "Au", "relative_intensity": null, "raman_active": false, "kinetic_energy": "Ca 65%, Br 35%", "motion": "stretches Ca–Br"}, {"frequency_cm-1": 196, "symmetry": "B3u (∥ a)", "relative_intensity": 100, "raman_active": false, "kinetic_energy": "Ca 64%, Br 36%", "motion": "stretches Ca–Br"}, {"frequency_cm-1": 196, "symmetry": "B2u (∥ b)", "relative_intensity": 2, "raman_active": false, "kinetic_energy": "Ca 66%, Br 34%", "motion": "stretches Ca–Br"}, {"frequency_cm-1": 202, "symmetry": "B2u (∥ b)", "relative_intensity": 14, "raman_active": false, "kinetic_energy": "Ca 87%", "motion": "stretches Ca–Br"}, {"frequency_cm-1": 204, "symmetry": "Au", "relative_intensity": null, "raman_active": false, "kinetic_energy": "Ca 73%, Br 27%", "motion": "stretches Ca–Br"}, {"frequency_cm-1": 206, "symmetry": "B3u (∥ a)", "relative_intensity": 0, "raman_active": false, "kinetic_energy": "Ca 96%", "motion": "stretches Ca–Br"}, {"frequency_cm-1": 206, "symmetry": "B2u (∥ b)", "relative_intensity": 84, "raman_active": false, "kinetic_energy": "Ca 74%, Br 26%", "motion": "stretches Ca–Br"}, {"frequency_cm-1": 207, "symmetry": "B1u (∥ c)", "relative_intensity": 15, "raman_active": false, "kinetic_energy": "Ca 96%", "motion": "stretches Ca–Br"}, {"frequency_cm-1": 209, "symmetry": "Au", "relative_intensity": null, "raman_active": false, "kinetic_energy": "Ca 90%", "motion": "stretches Ca–Br"}, {"frequency_cm-1": 215, "symmetry": "B1u (∥ c)", "relative_intensity": 0, "raman_active": false, "kinetic_energy": "Ca 98%", "motion": "stretches Ca–Br"}, {"frequency_cm-1": 221, "symmetry": "B3u (∥ a)", "relative_intensity": 0, "raman_active": false, "kinetic_energy": "Ca 96%", "motion": "stretches Ca–Br"}]}, "ground_state": {"method": "r²SCAN+rVV10", "program": "dft", "energy_above_hull_meV_per_atom": 6, "magnetic_order": "none"}, "notes_on_the_results": {"notes": ["The second strongest line, at 206 cm⁻¹, is 84% as strong as the strongest, so a small error could make them change places.", "The Born charges, as means over directions and each element's atoms, are 1.21 for Rb, 2.39 for Ca and −1.20 for Br. A line's dipole needn't follow from the mean Born charges, since their principal values run from −1.86 to −0.80 for Br.", "The remaining notes are on the crystal's structure and ground state.", "The crystal lies 6 meV per atom above another structure of this formula, one built by analogy with a form of KCaBr₃, in space group Cmcm."]}, "run_times": {"this_property": ["r²SCAN+rVV10 finite-difference Γ-point phonons with their ground state (20 atoms, 18 k-points): 92 s on 16 vCPUs (AMD EPYC).", "r²SCAN DFPT permittivity and Born charges with their ground state (20 atoms, 18 k-points, further k-points of its own for the field's response): 18 s on 16 vCPUs (AMD EPYC).", "Together these used 29 vCPU-minutes."]}}